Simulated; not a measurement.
{"material": "Rh(001) on ZnF₂(100) (rutile structure)", "family": "metal films on oxides and halides", "design": {"metal": "Rh(001)", "substrate": "ZnF2(100)"}, "interface": "Rh(001) on ZnF₂(100) (rutile structure)", "metal_structure": "fcc", "model": "A clean film on a clean face, at 0 K. It is strained to a common cell with at least six of its atoms to a layer, and never to a smaller one or a multiple of that, even where the two lattices match, so it usually meets the face at many different sites. The work of adhesion is the work to part them, or twice the metal's surface energy if that is less. The contact angle follows from it by the Young–Dupré equation.", "method": "r²SCAN+rVV10 with PAW at 450 eV, in the DFT code. The learned potential PET-MAD searched for the face's reconstruction and the film's placing, and DFT relaxed the lowest that it found, with the ceramic's lower half held and the film's outer layers rigid. There is no dipole correction. Each material's crystal and surface energy, and an insulator's band edges, were calculated once beforehand, and aren't among this design's timed runs.", "check_against_measurements": {"summary": "The work of adhesion was compared with published wetting, mostly read at second hand (Harding 1970, Ogino 1973, Li 1992, Gladkikh 2015, and others). Nearly all is of liquid drops, whose works were divided by 0.78, the median ratio of the liquids' measured tensions to the calculated surface energies. On 46 pairs, changes were 0.73 J/m² off, against 0.84 for predicting none, but changes of substrate alone were no better than predicting none, and Fe, Co and Ni on silica came out about 1 J/m² too low. So the least change is supported only for a change of metal. A single contact angle, fitted to all pairs, does better, at 0.60. Pairs that reacted in the laboratory were left out, though some are allowed here, such as Ti on MgO. The angle was not scored, and the height and the barrier are unchecked. Three pairs that were found later, on Y₂O₃ and BaTiO₃, were missed by 0.4 to 0.6 J/m², and leave those figures nearly as they are. Only 16 of the listed crystals were compared, so the rest are unchecked, as are films of Sb, Bi and compounds.", "properties": {"work of adhesion": {"bar": "missed, with an error in a change of 0.73 J/m² where at most 0.45 was allowed, and 73% of signs right where 80% were needed", "least_change_taken_as_resolved": "0.8 J/m²"}}, "failed": {"a work of adhesion's change between two substrates": "an error in a change of 0.68 J/m², against a bar of 0.45 and 0.60 for predicting no change"}}, "work_of_adhesion_J_per_m2": 0.86, "work_to_part_J_per_m2": 0.86, "work_to_part_before_sides_relax_J_per_m2": 1.8, "work_to_part_by_PET_MAD_J_per_m2": 0.38, "given_back_as_sides_relax_J_per_m2": {"film": 0.04, "ceramic": 0.9}, "contact_angle_degrees": 136, "metal_surface_energy_J_per_m2": 3.08, "ceramic_surface_energy_mean_of_both_faces_J_per_m2": 0.8, "first_layer_above_highest_ceramic_atom_angstrom": 1.73, "first_layer_to_nearest_ceramic_atom": {"Rh–F": {"least_angstrom": 2.11, "mean_angstrom": 2.47, "film_atoms": 14, "film_atoms_near_the_least": 10, "near_means_within_angstrom": 0.35}, "Rh–Zn": {"least_angstrom": 2.59, "mean_angstrom": 2.87, "film_atoms": 14, "film_atoms_near_the_least": 10, "near_means_within_angstrom": 0.35}}, "in_the_top_angstrom_of_a_cell_of_the_bare_face": "1 F and 1 Zn", "area_angstrom2": 102.2, "film_principal_strains": [0.0297, -0.0117], "angle_as_laid_between_film_shortest_in_plane_bond_and_face_shortest_repeat_degrees": 7.1, "k_mesh": [3, 2, 1], "electron_barrier_with_HSE06_edges_eV": 2.11, "ceramic_HSE06_gap_on_its_mesh_eV": 6.19, "barrier_range_over_the_middle_atoms_eV": 0.29, "barrier_definition": "The bulk's HSE06 conduction edge, lined up on the electrostatic potential at the slab's middle atoms, less the slab's r²SCAN+rVV10 Fermi level. The range is the span of those atoms' line-ups. That span is between single sites of a thin, relaxed slab, and isn't the mean's error. In 173 test designs the innermost atoms alone moved the mean by at most about 0.25 eV.", "bulk_HSE06_and_r2SCAN_edges_seconds_on_16_CPUs": 20, "crystals": ["ZnF₂ is indexed in P42/mnm, with a = 4.683 Å, c = 3.118 Å, as DFT relaxed it. It started from the Crystallography Open Database's entry 2103615, which PET-MAD relaxed first."], "structure_relaxed_by_PET_MAD": {"cell_angstrom": [[-4.683, -6.237, 0.0], [9.366, -9.355, 0.0], [0.0, 0.0, 27.413]], "elements": ["F", "F", "F", "F", "F", "F", "F", "Zn", "Zn", "Zn", "Zn", "Zn", "Zn", "Zn", "F", "F", "F", "F", "F", "F", "F", "F", "F", "F", "F", "F", "F", "F", "Zn", "Zn", "Zn", "Zn", "Zn", "Zn", "Zn", "F", "F", "F", "F", "F", "F", "F", "F", "F", "F", "F", "F", "F", "F", "Zn", "Zn", "Zn", "Zn", "Zn", "Zn", "Zn", "F", "F", "F", "F", "F", "F", "F", "F", "F", "F", "F", "F", "F", "F", "Zn", "Zn", "Zn", "Zn", "Zn", "Zn", "Zn", "F", "F", "F", "F", "F", "F", "F", "Rh", "Rh", "Rh", "Rh", "Rh", "Rh", "Rh", "Rh", "Rh", "Rh", "Rh", "Rh", "Rh", "Rh", "Rh", "Rh", "Rh", "Rh", "Rh", "Rh", "Rh", "Rh", "Rh", "Rh", "Rh", "Rh", "Rh", "Rh", "Rh", "Rh", "Rh", "Rh", "Rh", "Rh", "Rh", "Rh", "Rh", "Rh", "Rh", "Rh", "Rh", "Rh", "Rh", "Rh", "Rh", "Rh", "Rh", "Rh", "Rh", "Rh", "Rh", "Rh", "Rh", "Rh", "Rh", "Rh"], "positions_angstrom": [[1.719, -12.477, 5.5], [1.719, -9.359, 5.5], [1.719, -3.122, 5.5], [1.719, -6.24, 5.5], [-2.964, -6.24, 5.5], [6.402, -12.477, 5.5], [6.402, -9.359, 5.5], [2.293, -10.918, 6.48], [2.293, -7.799, 6.48], [-2.39, -7.799, 6.48], [2.293, -4.681, 6.48], [-2.39, -4.681, 6.48], [6.976, -10.918, 6.48], [6.976, -7.799, 6.48], [3.378, -12.475, 7.346], [3.378, -9.356, 7.346], [-1.305, -9.356, 7.346], [3.378, -6.238, 7.346], [-1.305, -6.238, 7.346], [-1.305, -3.12, 7.346], [8.061, -9.356, 7.346], [0.972, -10.915, 7.964], [0.972, -7.797, 7.964], [0.972, -1.56, 7.964], [0.972, -4.678, 7.964], [5.655, -14.034, 7.964], [5.655, -10.915, 7.964], [5.655, -7.797, 7.964], [4.681, -12.474, 8.852], [4.681, -9.356, 8.852], [-0.002, -9.356, 8.852], [4.681, -6.237, 8.852], [-0.002, -6.237, 8.852], [-0.002, -3.119, 8.852], [9.364, -9.356, 8.852], [3.76, -10.914, 9.776], [3.76, -7.796, 9.776], [-0.923, -7.796, 9.776], [3.76, -4.678, 9.776], [-0.923, -4.678, 9.776], [-0.923, -1.559, 9.776], [3.76, -14.033, 9.776], [6.072, -6.227, 10.409], [1.37, -9.369, 10.404], [1.353, -3.129, 10.407], [1.359, -6.248, 10.396], [-3.333, -6.237, 10.404], [6.027, -12.47, 10.386], [6.032, -9.33, 10.4], [2.4, -10.92, 11.257], [2.376, -7.802, 11.209], [-2.308, -7.798, 11.179], [2.373, -4.687, 11.188], [-2.347, -4.67, 11.2], [6.979, -10.904, 11.205], [7.049, -7.776, 11.246], [3.357, -12.484, 12.196], [3.368, -9.337, 12.089], [-1.318, -9.358, 12.048], [3.362, -6.22, 12.066], [-1.312, -6.23, 12.028], [-1.327, -3.106, 11.995], [8.033, -9.379, 12.026], [1.008, -10.926, 12.828], [1.043, -7.794, 12.82], [1.118, -1.567, 12.812], [1.102, -4.696, 12.842], [5.734, -14.005, 12.844], [5.679, -10.921, 12.88], [5.691, -7.798, 12.86], [4.641, -12.451, 13.802], [4.641, -9.323, 13.675], [-0.003, -9.352, 13.551], [4.639, -6.227, 13.624], [-0.006, -6.251, 13.54], [0.02, -3.144, 13.441], [9.406, -9.367, 13.467], [3.399, -10.776, 14.322], [3.428, -7.69, 14.297], [-1.126, -7.797, 14.25], [3.557, -4.609, 14.358], [-1.094, -4.674, 14.172], [-0.994, -1.62, 14.212], [3.571, -14.213, 14.292], [9.749, -22.199, 16.345], [10.048, -24.882, 16.325], [6.676, -19.961, 16.283], [7.047, -22.639, 16.257], [7.372, -25.349, 16.297], [12.382, -21.789, 16.356], [3.335, -15.108, 16.334], [3.682, -17.797, 16.321], [4.05, -20.454, 16.297], [4.4, -23.087, 16.275], [9.418, -19.52, 16.299], [0.99, -18.225, 16.288], [1.336, -20.896, 16.319], [6.344, -17.314, 16.323], [10.88, -20.664, 18.158], [11.226, -23.323, 18.166], [7.866, -18.431, 18.146], [8.191, -21.106, 18.14], [8.533, -23.781, 18.138], [8.892, -26.452, 18.143], [4.552, -13.525, 18.152], [4.877, -16.204, 18.15], [5.211, -18.899, 18.132], [5.538, -21.6, 18.086], [5.87, -24.264, 18.088], [2.212, -16.618, 18.139], [2.535, -19.295, 18.139], [2.853, -21.986, 18.146], [9.716, -22.218, 20.019], [10.05, -24.891, 20.019], [6.705, -19.991, 20.019], [7.04, -22.664, 20.019], [7.374, -25.337, 20.019], [12.392, -21.773, 20.019], [3.36, -15.09, 20.019], [3.695, -17.763, 20.019], [4.029, -20.436, 20.019], [4.364, -23.109, 20.019], [9.381, -19.545, 20.019], [1.019, -18.209, 20.019], [1.354, -20.882, 20.019], [6.371, -17.318, 20.019], [10.886, -20.659, 21.913], [11.221, -23.332, 21.913], [7.876, -18.432, 21.913], [8.211, -21.105, 21.913], [8.545, -23.778, 21.913], [8.88, -26.45, 21.913], [4.531, -13.531, 21.913], [4.866, -16.204, 21.913], [5.2, -18.877, 21.913], [5.535, -21.55, 21.913], [5.869, -24.223, 21.913], [2.19, -16.65, 21.913], [2.524, -19.323, 21.913], [2.859, -21.996, 21.913]]}, "structure_relaxed_by_DFT": {"cell_angstrom": [[-4.683, -6.237, 0.0], [9.366, -9.355, 0.0], [0.0, 0.0, 27.413]], "elements": ["F", "F", "F", "F", "F", "F", "F", "Zn", "Zn", "Zn", "Zn", "Zn", "Zn", "Zn", "F", "F", "F", "F", "F", "F", "F", "F", "F", "F", "F", "F", "F", "F", "Zn", "Zn", "Zn", "Zn", "Zn", "Zn", "Zn", "F", "F", "F", "F", "F", "F", "F", "F", "F", "F", "F", "F", "F", "F", "Zn", "Zn", "Zn", "Zn", "Zn", "Zn", "Zn", "F", "F", "F", "F", "F", "F", "F", "F", "F", "F", "F", "F", "F", "F", "Zn", "Zn", "Zn", "Zn", "Zn", "Zn", "Zn", "F", "F", "F", "F", "F", "F", "F", "Rh", "Rh", "Rh", "Rh", "Rh", "Rh", "Rh", "Rh", "Rh", "Rh", "Rh", "Rh", "Rh", "Rh", "Rh", "Rh", "Rh", "Rh", "Rh", "Rh", "Rh", "Rh", "Rh", "Rh", "Rh", "Rh", "Rh", "Rh", "Rh", "Rh", "Rh", "Rh", "Rh", "Rh", "Rh", "Rh", "Rh", "Rh", "Rh", "Rh", "Rh", "Rh", "Rh", "Rh", "Rh", "Rh", "Rh", "Rh", "Rh", "Rh", "Rh", "Rh", "Rh", "Rh", "Rh", "Rh"], "positions_angstrom": [[1.719, -12.477, 5.5], [1.719, -9.359, 5.5], [1.719, -3.122, 5.5], [1.719, -6.24, 5.5], [-2.964, -6.24, 5.5], [6.402, -12.477, 5.5], [6.402, -9.359, 5.5], [2.293, -10.918, 6.48], [2.293, -7.799, 6.48], [-2.39, -7.799, 6.48], [2.293, -4.681, 6.48], [-2.39, -4.681, 6.48], [6.976, -10.918, 6.48], [6.976, -7.799, 6.48], [3.378, -12.475, 7.346], [3.378, -9.356, 7.346], [-1.305, -9.356, 7.346], [3.378, -6.238, 7.346], [-1.305, -6.238, 7.346], [-1.305, -3.12, 7.346], [8.061, -9.356, 7.346], [0.972, -10.915, 7.964], [0.972, -7.797, 7.964], [0.972, -1.56, 7.964], [0.972, -4.678, 7.964], [5.655, -14.034, 7.964], [5.655, -10.915, 7.964], [5.655, -7.797, 7.964], [4.681, -12.474, 8.852], [4.681, -9.356, 8.852], [-0.002, -9.356, 8.852], [4.681, -6.237, 8.852], [-0.002, -6.237, 8.852], [-0.002, -3.119, 8.852], [9.364, -9.356, 8.852], [3.76, -10.914, 9.776], [3.76, -7.796, 9.776], [-0.923, -7.796, 9.776], [3.76, -4.678, 9.776], [-0.923, -4.678, 9.776], [-0.923, -1.559, 9.776], [3.76, -14.033, 9.776], [6.08, -6.228, 10.323], [1.384, -9.342, 10.326], [1.384, -3.11, 10.326], [1.382, -6.225, 10.32], [-3.281, -6.221, 10.319], [6.066, -12.461, 10.326], [6.082, -9.34, 10.318], [2.352, -10.907, 11.226], [2.347, -7.772, 11.215], [-2.333, -7.776, 11.204], [2.339, -4.657, 11.2], [-2.34, -4.666, 11.226], [7.025, -10.89, 11.231], [7.039, -7.785, 11.238], [3.353, -12.46, 12.045], [3.335, -9.326, 12.008], [-1.35, -9.334, 12.029], [3.346, -6.184, 11.997], [-1.341, -6.246, 12.071], [-1.294, -3.11, 11.943], [8.051, -9.331, 12.039], [0.898, -10.888, 12.686], [0.87, -7.749, 12.669], [0.969, -1.536, 12.7], [0.984, -4.684, 12.759], [5.619, -13.998, 12.715], [5.606, -10.867, 12.707], [5.594, -7.774, 12.702], [4.668, -12.414, 13.609], [4.591, -9.3, 13.605], [-0.014, -9.305, 13.539], [4.63, -6.215, 13.567], [-0.041, -6.227, 13.635], [-0.004, -3.113, 13.503], [9.382, -9.325, 13.608], [3.217, -10.864, 14.083], [3.203, -7.688, 14.028], [-1.535, -7.909, 14.251], [3.364, -4.592, 14.211], [-1.359, -4.609, 14.031], [-1.276, -1.585, 14.032], [3.321, -13.998, 14.171], [9.835, -22.358, 16.055], [10.143, -25.027, 16.046], [6.726, -20.158, 15.942], [7.15, -22.8, 15.948], [7.49, -25.467, 15.978], [12.472, -21.924, 16.014], [3.433, -15.27, 16.023], [3.765, -17.943, 16.004], [4.139, -20.604, 15.972], [4.548, -23.243, 15.914], [9.546, -19.695, 15.978], [1.092, -18.355, 16.011], [1.394, -21.046, 15.962], [6.364, -17.494, 15.902], [10.985, -20.812, 17.841], [11.334, -23.472, 17.858], [7.964, -18.582, 17.79], [8.288, -21.257, 17.813], [8.621, -23.94, 17.816], [8.97, -26.613, 17.818], [4.643, -13.685, 17.826], [4.997, -16.345, 17.812], [5.324, -19.012, 17.788], [5.625, -21.71, 17.758], [5.948, -24.392, 17.791], [2.301, -16.777, 17.838], [2.624, -19.463, 17.813], [2.954, -22.152, 17.795], [9.814, -22.366, 19.693], [10.148, -25.039, 19.693], [6.803, -20.139, 19.693], [7.138, -22.812, 19.693], [7.472, -25.484, 19.693], [12.49, -21.92, 19.693], [3.458, -15.238, 19.693], [3.793, -17.911, 19.693], [4.127, -20.584, 19.693], [4.462, -23.257, 19.693], [9.479, -19.693, 19.693], [1.117, -18.357, 19.693], [1.451, -21.03, 19.693], [6.469, -17.466, 19.693], [10.984, -20.807, 21.587], [11.319, -23.48, 21.587], [7.974, -18.579, 21.587], [8.308, -21.252, 21.587], [8.643, -23.925, 21.587], [8.977, -26.598, 21.587], [4.629, -13.679, 21.587], [4.963, -16.352, 21.587], [5.298, -19.025, 21.587], [5.632, -21.698, 21.587], [5.967, -24.371, 21.587], [2.287, -16.798, 21.587], [2.622, -19.47, 21.587], [2.956, -22.143, 21.587]]}, "run_times": ["search of a film's placings with PET-MAD (140 atoms): 185 s on 16 vCPUs (AMD EPYC).", "r²SCAN+rVV10 relaxation of a slab, 5 runs (56 to 140 atoms): 38 to 757 s each on 16 vCPUs (AMD EPYC).", "r²SCAN+rVV10 levels of a slab (140 atoms): 95 s on 16 vCPUs (AMD EPYC)."]}